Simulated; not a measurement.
{"formula": "HfZrRh2", "space_group": "Cmcm", "property": "Bader charges", "method": {"name": "r²SCAN, with Bader's analysis of the density", "program": "our DFT code", "known_error": "In our tests on over 100 crystals, our DFT code's and VASP's mean charges of an element differed by 0.01 e in the median, and by about 0.3 e at most, in perchlorates, where our DFT code's match a calculation with all the electrons."}, "notes": ["Sites are numbered by element in the order of the structure's list, and are given only where an element's atoms differ by 0.05 e or more.", "A Bader charge is not an oxidation state: in a salt it's usually smaller, and in an alloy it also counts how the atoms share the space.", "Our own script averages the atoms' charges, and gives any maximum of the density on a bond between two like atoms of a non-metal or metalloid to those atoms.", "Electrons between the atoms, as in an electride, count as an atom's unless the density has a maximum there.", "The values leave out spin–orbit coupling."], "structure": {"cell": {"a": 3.345, "b": 19.577, "c": 4.353}, "sites": [["Hf", "4c", 0, 0.0606, 0.25], ["Zr", "4c", 0, 0.8059, 0.25], ["Rh", "4c", 0, 0.4438, 0.25], ["Rh", "4c", 0, 0.6675, 0.25]], "relaxed_in": "r²SCAN", "starting_structure": "a calculated one from the Open Quantum Materials Database"}, "values": {"mean_charges_e": {"Hf": 1.67, "Zr": 1.63, "Rh": -1.65}, "charges_of_unlike_sites_e": {"Rh1": -1.46, "Rh2": -1.83}, "mean_basin_volumes_Å3": {"Hf": 12.7, "Zr": 14.3, "Rh": 22.1}}, "ground_state": {"method": "r²SCAN", "program": "our DFT code", "energy_above_hull_meV_per_atom": 0, "magnetic_order": "none"}, "run_times": {"this_property": ["Our DFT code, r²SCAN single point with Bader charges (8 atoms, 640 k-points): 40 s on 4 vCPUs (AMD EPYC)."]}}